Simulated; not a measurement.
{"formula": "K2SO4", "space_group": "Pnma", "property": "a first look at the phonon spectrum and its stability", "method": {"name": "harmonic phonons in a learned potential, starting from the crystal as relaxed in r²SCAN", "program": "the learned potential PET-OMAD", "settings": {"potential": "PET-OMAD"}, "run_in": "PET-OMAD", "by_quantity": ["standard entropy: PET-OMAD, harmonic, on a structure that the potential relaxed and DFT didn't, at 298 K", "heat capacity: PET-OMAD, harmonic, at constant volume, on a structure that the potential relaxed and DFT didn't, at 298 K", "highest phonon at Γ without LO–TO splitting: PET-OMAD, harmonic, on a structure that the potential relaxed and DFT didn't"], "in_general": "The potential, and not DFT, relaxes the crystal. Force constants come from moving each atom in a supercell. A potential has no electric fields or spins, so the LO–TO splitting is missing. In PET-MAD, 14 of 217 non-magnetic crystals known at room temperature have imaginary modes, and nine in ten of the stable ones' entropies lie within 8% of measured ones (CRC Handbook; Robie and Hemingway, 1995). The potential gives the forces, and no DFT is run. Our own scripts relax the crystal, and find the force constants and frequencies at the calculated wavevectors. phonopy interpolates, and the scripts sum over its modes."}, "notes": ["Dispersion: every mode's frequency in cm⁻¹ along three lines from Γ, in the reciprocal axes of the conventional cell, up to the wave that doubles the primitive cell. A point with * is interpolated."], "values": {"has_no_imaginary_phonon_by_a_learned_potential": true, "lowest_optical_phonon_at_Γ_(negative_if_imaginary)_by_a_learned_potential_in_cm⁻¹": 31, "highest_phonon_at_Γ_without_the_LO_shift_by_a_learned_potential_in_cm⁻¹": 1136, "lowest_phonon_among_the_waves_that_double_the_cell_(negative_if_imaginary)_by_a_learned_potential_in_cm⁻¹": 23, "most_imaginary_phonon_(negative_or_0_if_there_is_none)_by_a_learned_potential_in_cm⁻¹": 0, "top_of_the_phonon_spectrum_by_a_learned_potential_in_cm⁻¹": 1150, "mean_phonon_frequency_by_a_learned_potential_in_cm⁻¹": 386, "ratio_of_the_lowest_phonon_gap's_upper_edge_to_its_lower_(1_if_there_is_no_gap)_by_a_learned_potential": 2.1, "zero-point_energy_by_a_learned_potential_in_meV_per_atom": 71.8, "vibrational_entropy_at_298_K_by_a_learned_potential_in_J/(K·mol_of_atoms)": 26.5, "harmonic_heat_capacity_at_298_K_by_a_learned_potential_in_J/(K·mol_of_atoms)": 18.3}, "structure": {"cell": {"a": 7.46, "b": 5.739, "c": 10.038}, "sites": [["K", "4c", 0.0116, 0.25, 0.2013], ["K", "4c", 0.3295, 0.25, 0.9103], ["S", "4c", 0.2671, 0.25, 0.5799], ["O", "4c", 0.2015, 0.25, 0.4398], ["O", "4c", 0.4651, 0.25, 0.5835], ["O", "8d", 0.1975, 0.0388, 0.6481]], "relaxed_in": "r²SCAN", "starting_structure": "a measured one from the Crystallography Open Database"}, "notes_on_the_results": {"notes": ["Harmonic phonons in the learned potential PET-OMAD, which learned PBEsol, from moving each atom in a supercell at least 11 Å across. The potential itself relaxed the crystal, to 15.35 Å³ per atom, and every value here is for that structure, which DFT didn't relax. The potential has no electric fields, so a polar insulator's LO–TO splitting is missing, and the top of its spectrum may be too low.", "Stability: no mode is imaginary at the wavevectors that were calculated, and the interpolation finds none between them, though it can miss a weak instability to a uniform strain.", "At Γ the optical modes are at 31, 39, 58, 63, 66, 69, 76, 77, 79, 87, 89, 93, 93, 94, 95, 101, 101, 102, 104, 107, 107, 110, 111, 113, 114, 115, 119, 122, 123, 125, 128, 129, 130, 131, 135, 136, 145, 145, 146, 148, 155, 163, 165, 175, 176, 414, 416, 417, 417, 419, 421, 423, 423, 567, 570, 571, 571, 572, 573, 574, 575, 578, 578, 583, 588, 945, 945, 945, 945, 1059, 1070, 1071, 1072, 1073, 1076, 1077, 1095, 1115, 1117, 1130 and 1136 cm⁻¹. The whole spectrum's top is 1150 cm⁻¹.", "On the zone's boundary, where a wave doubles the cell, the lowest mode at each point is 23 cm⁻¹ at q = (0, 0, 1/2), 41 cm⁻¹ at q = (0, 1/2, 1/2), 43 cm⁻¹ at q = (1/2, 0, 0), 45 cm⁻¹ at q = (0, 1/2, 0), 58 cm⁻¹ at q = (1/2, 0, 1/2), 66 cm⁻¹ at q = (1/2, 1/2, 0) and 67 cm⁻¹ at q = (1/2, 1/2, 1/2). The softest has 49% of its kinetic energy on O, 35% on K and 16% on S, and moves the atoms mostly along b. O moves furthest. Here q is in the reciprocal axes of the conventional cell.", "Branches, with each element's share of their kinetic energy: 48 from 0 to 197 cm⁻¹ (50% K, 42% O); 8 from 413 to 426 cm⁻¹ (100% O); 12 from 565 to 589 cm⁻¹ (78% O, 22% S); 4 from 943 to 946 cm⁻¹ (100% O); 12 from 1058 to 1150 cm⁻¹ (55% O, 45% S). The widest gap between them spans 354 cm⁻¹. The lowest gap runs from 197 to 413 cm⁻¹, and the frequency of its upper edge is 2.10 times that of its lower edge.", "The mean frequency is 386 cm⁻¹. By element it is 117 for K, 652 for S and 455 for O. At 298 K the root-mean-square displacement along one axis, averaged over all directions, is 0.148 Å for K, 0.115 Å for S and 0.171 Å for O.", "The zero-point energy is 71.8 meV per atom, and the vibrational free energy, with it, is 28 meV per atom at 298 K, −79 at 600 K and −274 at 1000 K. At 298 K the entropy is 26.5 and the heat capacity at constant volume 18.3 J/(K·mol of atoms), which is 73% of 3R. These leave out anharmonicity, thermal expansion and any part of the electrons or spins.", "Along (ζ, 0, 0), ζ = 0: 0 (×3), 31, 39, 58, 63, 66, 69, 76, 78, 79, 87, 89, 93, 93, 94, 95, 101, 101, 102, 104, 107, 107, 110, 111, 113, 114, 115, 119, 122, 123, 125, 128, 129, 130, 131, 135, 136, 145, 145, 146, 148, 155, 163, 165, 175, 176, 414, 416, 417, 417, 419, 421, 423, 423, 567, 570, 571, 571, 572, 573, 574, 575, 578, 578, 583, 588, 945, 945, 945, 945, 1059, 1070, 1071, 1072, 1073, 1076, 1077, 1095, 1115, 1117, 1130, 1136; ζ = 1/4*: 26, 27, 37, 39, 47, 59, 62, 62, 69, 74, 78, 84, 84, 85, 86, 90, 95, 95, 98, 99, 106, 106, 107, 108, 108, 113, 113, 117, 118, 122, 122, 124, 124, 124, 129, 130, 133, 134, 136, 144, 145, 145, 152, 157, 160, 172, 179, 192, 415, 417, 418 (×2), 418, 421, 422, 423, 567, 569, 570, 572, 572, 574, 575, 575, 576, 580, 586, 589, 943, 943, 946, 946, 1060, 1068, 1071, 1072, 1073, 1075, 1081, 1109, 1115, 1120, 1132, 1147; ζ = 1/2: 43 (×2), 50 (×2), 60 (×2), 72 (×2), 74 (×2), 80 (×2), 86 (×2), 88 (×2), 95 (×2), 98 (×2), 103 (×2), 103 (×2), 111 (×2), 114 (×2), 121 (×2), 123 (×2), 126 (×2), 131 (×2), 134 (×2), 141 (×2), 141 (×2), 157 (×2), 164 (×2), 195 (×2), 416 (×2), 418 (×2), 420 (×2), 421 (×2), 568 (×2), 571 (×2), 572 (×2), 573 (×2), 582 (×2), 586 (×2), 944 (×2), 945 (×2), 1063 (×2), 1072 (×2), 1074 (×2), 1093 (×2), 1129 (×2), 1146 (×2).", "Along (0, ζ, 0), ζ = 0: as above; ζ = 1/4*: 26, 35, 39, 52, 60, 60, 68, 72, 77, 79, 83, 84, 91, 93, 93, 97, 99, 100, 100, 102, 103, 103, 104, 107, 108, 108, 111, 115, 116, 116, 118, 126, 128, 128, 130, 132, 135, 138, 138, 143, 148, 150, 154, 156, 160, 163, 173, 176, 413, 414, 416, 419, 420, 422, 423, 425, 566, 567 (×2), 568, 575, 577, 577, 578, 580, 582, 584, 586, 944, 944, 945, 945, 1059, 1068, 1072, 1076, 1081, 1081, 1100, 1101, 1113, 1116, 1129, 1132; ζ = 1/2: 45 (×2), 50 (×2), 75 (×2), 76 (×2), 84 (×2), 85 (×2), 90 (×2), 93 (×2), 97 (×2), 101 (×2), 101 (×2), 110 (×2), 114 (×2), 116 (×2), 116 (×2), 122 (×2), 123 (×2), 126 (×2), 141 (×2), 141 (×2), 152 (×2), 158 (×2), 164 (×2), 176 (×2), 413 (×2), 416 (×2), 423 (×2), 425 (×2), 567 (×2), 572 (×2), 578 (×4), 580 (×2), 582 (×2), 944 (×2), 945 (×2), 1065 (×2), 1068 (×2), 1088 (×2), 1104 (×2), 1118 (×2), 1134 (×2).", "Along (0, 0, ζ), ζ = 0: as above; ζ = 1/4*: 13, 21, 29, 37, 42, 61, 63, 66, 71, 76, 77, 78, 84, 84, 85, 92, 92, 99, 99, 102, 105, 105, 106, 108, 108, 110, 112, 114, 119, 119, 120, 120, 124, 126, 131, 131, 133, 135, 138, 144, 145, 145, 155, 160, 161, 172, 176, 182, 414, 416, 417, 417, 420, 422, 422, 423, 569, 570, 571, 571, 571, 573, 574, 575, 578, 578, 584, 588, 943, 944, 945, 946, 1061, 1070, 1071, 1073, 1074, 1075, 1090, 1099, 1110, 1122, 1130, 1136; ζ = 1/2: 23 (×2), 38 (×2), 65 (×2), 68 (×2), 70 (×2), 77 (×2), 79 (×2), 86 (×2), 96 (×2), 104 (×2), 105 (×2), 106 (×2), 110 (×2), 111 (×2), 117 (×2), 119 (×2), 124 (×2), 131 (×2), 135 (×2), 142 (×2), 146 (×2), 158 (×2), 172 (×2), 184 (×2), 415 (×2), 417 (×2), 421 (×2), 422 (×2), 571 (×2), 571 (×2), 573 (×2), 575 (×2), 577 (×2), 586 (×2), 943 (×2), 945 (×2), 1066 (×2), 1071 (×2), 1075 (×2), 1104 (×2), 1120 (×2), 1129 (×2)."]}, "run_times": {"this_calculation": ["The learned potential PET-OMAD, relaxation, and finite-displacement phonons in a supercell (224 atoms, 168 displacements): 63 s on 4 vCPUs (Intel Xeon).", "phonopy, phonon spectrum and thermal properties from given force constants (28 atoms): 2 s on 4 vCPUs (AMD EPYC).", "phonopy, phonon dispersion from given force constants (28 atoms): 2 s on 4 vCPUs (AMD EPYC).", "Together these used 4.5 vCPU-minutes."]}}